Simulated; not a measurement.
{"material": "amorphous SiO₂/largely crystalline HfO₂ with an oxide layer of 75% Ba and 25% Mg", "family": "dipole layers between amorphous silica and largely crystalline hafnia", "design": {"dopant": "Ba", "codopant": "Mg", "share": 25}, "added_cations_1e14_per_cm2": {"Ba": 5.44, "Mg": 1.81}, "method": "Learned potentials made this structure. NEP89 quenched the two films, and PET-MAD relaxed them, and then, with every mass set to 25 u, melted the middle of the stack at 5000 K, held it at 3200 K for 4.5 ps, cooled it to 1400 K in 9 ps and then to 100 K, and relaxed it. r²SCAN at 500 eV (PAW, Γ point, dipole correction) then relaxed it for up to 12 steps, towards 0.12 eV/Å. Atoms tagged 0 stayed where the potentials put them, and those tagged 2 moved as one body. The undoped stacks' and crystalline oxides' values were calculated beforehand in the DFT code, with the same PAW files. A threshold shift is the vacuum step of a blank, which is the same stack with a layer of HfO₂, less this stack's.", "check_against_measurements": "This method missed its check: for six elements, differences between mean shifts were 0.32 V off, where 0.25 was allowed and predicting no change gives 0.44. That supports a large change's direction, and not its size. The other quantities are unchecked. No measured shift was compared for Ba.", "limits": "There is no silicon channel, gate metal or fixed charge, and the layer was put at the interface by hand. The potentials have no explicit long-range electrostatics. PET-MAD's energies favour large dipoles more than r²SCAN's do, so it probably exaggerates differences between layers. The slab's free faces can set its gap. The melt's height is fixed by an assumed volume for each oxide, which the added thickness mostly repeats.", "note": "This is one small glass. Its step scatters from glass to glass by 0.6 to 1.2 V, depending on the layer, so only the mean of many is a prediction. A state's shares are as the DFT code divides it among the atoms, and another division would give other shares.", "zero_of_the_shifts": "The blank only adds HfO₂ to HfO₂, which should shift nothing, yet its vacuum step lies 0.26 ± 0.05 V from that of the stack with no layer, for an unknown cause. So the zero of these shifts is unsure by about that much, and those from the blank were mostly more negative than the measured ones.", "threshold_shift_of_all_cells_V": {"mean": -1.314, "standard_error": 0.082, "cells": 126, "mean_from_the_stack_with_no_layer": -1.048}, "r2SCAN": {"vacuum_step_hafnia_less_silica_eV": -1.117, "slab_gap_eV": 3.592, "highest_filled_state_shares": {"Si": 0.0, "O": 0.91, "Hf": 0.0, "Mg": 0.03, "Ba": 0.06}, "lowest_empty_state_shares": {"Si": 0.0, "O": 0.39, "Hf": 0.61, "Mg": 0.0, "Ba": 0.0}, "threshold_shift_V": 0.266, "largest_force_left_eV_per_angstrom": 0.113, "dopants": {"Ba": {"effective_coordination_number": 5.95, "oxygen_bond_angstrom": 2.732, "share_of_its_oxygens_on_Si": 0.73, "share_of_its_oxygens_on_Hf": 0.33}, "Mg": {"effective_coordination_number": 4.28, "oxygen_bond_angstrom": 1.995, "share_of_its_oxygens_on_Si": 0.78, "share_of_its_oxygens_on_Hf": 0.56}}, "Si_O_Si_bridges": 42, "oxygens_on_one_Si": 14, "O_O_bonds": 0}, "structure_from_the_learned_potentials": {"cell_angstrom": [10.5, 10.5, 29.0], "elements": "Si O Si O O O O O O Si O O O O Si Si O Si O Si O O O O Si O Si Si O O Si O O Si Si Si O O O Si O Si O O O Si Si Si Si O O O O O O O O O O O Si Si O O Si O O Si O O O O O O O Hf Hf O O Hf O O O Hf O O Hf O Hf O O Hf O Hf O O Hf Hf O O Hf O O Hf O O O O Hf Hf Hf O O O O O Hf O Hf O O O O O O O O Hf Hf O O O Hf Hf Hf O O O O O O Hf Hf O O Mg O O O Mg Ba Ba Ba Ba Ba O O Ba O O", "tags": "0001010000110101000111100111100111110110010100100001100100011101111000111121211111212121212121111122121121212222111221222221121112212212122212221111111111111111", "positions_angstrom": [[9.522, 5.212, 6.308], [1.116, 10.161, 7.519], [8.882, 2.516, 6.302], [1.387, 9.906, 11.207], [2.77, 6.05, 5.476], [8.145, 2.964, 12.442], [8.828, 3.955, 5.524], [6.67, 3.954, 8.874], [2.35, 8.626, 5.594], [1.227, 9.735, 5.929], [0.253, 9.458, 15.83], [7.446, 5.092, 11.66], [7.623, 1.512, 6.034], [4.447, 8.236, 10.003], [9.323, 7.994, 6.248], [3.492, 4.261, 8.998], [2.025, 3.406, 5.213], [4.542, 7.228, 8.759], [2.175, 1.933, 7.264], [2.69, 0.376, 10.945], [7.439, 1.711, 10.086], [0.699, 1.796, 9.409], [2.293, 1.902, 11.447], [5.944, 7.46, 7.94], [6.15, 8.318, 6.56], [4.121, 10.349, 11.486], [9.217, 5.386, 14.714], [10.312, 9.66, 11.72], [2.864, 0.355, 9.334], [8.635, 5.38, 7.676], [1.447, 2.0, 5.807], [6.588, 9.719, 10.145], [5.698, 3.026, 11.168], [2.446, 3.05, 16.507], [9.032, 4.19, 11.742], [1.202, 2.842, 10.572], [1.71, 0.561, 5.086], [4.368, 2.979, 9.209], [5.833, 8.496, 12.345], [3.375, 7.465, 6.044], [9.518, 6.581, 5.466], [6.678, 3.76, 12.249], [7.717, 8.217, 6.14], [4.195, 5.741, 9.382], [3.365, 7.484, 7.67], [2.111, 4.739, 6.19], [9.748, 10.239, 14.741], [8.258, 4.146, 8.651], [6.875, 0.624, 7.201], [3.033, 4.495, 7.485], [9.944, 7.774, 7.754], [5.856, 3.896, 13.614], [0.094, 3.404, 11.573], [5.924, 9.937, 6.653], [8.842, 2.826, 7.899], [9.186, 10.169, 10.579], [4.935, 7.755, 5.589], [0.576, 4.932, 6.688], [10.242, 9.147, 5.56], [10.261, 10.394, 13.164], [7.866, 0.217, 9.726], [6.001, 2.584, 9.525], [5.98, 1.523, 8.193], [10.172, 8.046, 11.736], [5.287, 9.224, 11.078], [9.11, 4.538, 10.011], [9.536, 5.22, 13.036], [1.67, 0.915, 8.416], [10.326, 1.927, 5.93], [8.086, 10.448, 8.046], [2.115, 4.085, 9.932], [8.646, 9.027, 14.633], [5.147, 10.107, 16.348], [10.032, 6.49, 18.003], [1.415, 4.649, 23.909], [1.425, 0.234, 18.169], [8.42, 6.094, 22.379], [10.077, 3.831, 18.159], [8.244, 8.786, 19.97], [10.025, 7.62, 19.774], [0.02, 9.274, 18.777], [1.368, 1.115, 20.053], [6.663, 2.258, 21.903], [10.149, 2.522, 19.806], [1.408, 2.206, 23.847], [6.936, 6.305, 18.169], [3.164, 3.501, 23.486], [1.348, 6.642, 20.133], [6.665, 3.508, 23.49], [2.892, 3.609, 18.028], [4.918, 9.9, 23.906], [3.303, 2.522, 19.792], [10.162, 7.501, 21.888], [3.295, 7.544, 19.639], [8.477, 1.081, 20.278], [2.769, 9.246, 18.66], [8.549, 10.272, 18.612], [4.823, 10.353, 18.198], [6.668, 10.228, 22.093], [8.421, 9.906, 23.904], [6.648, 2.375, 19.71], [3.168, 4.972, 22.094], [1.357, 4.275, 16.324], [6.664, 7.431, 19.769], [10.164, 10.227, 22.082], [10.5, 6.437, 14.967], [3.163, 2.251, 21.898], [8.129, 8.842, 17.278], [4.918, 0.843, 22.384], [10.168, 8.755, 23.472], [1.416, 0.84, 22.371], [10.157, 2.255, 21.892], [5.192, 8.622, 19.159], [1.39, 3.757, 19.961], [8.489, 6.23, 20.226], [8.416, 2.213, 23.855], [4.918, 6.09, 22.382], [4.998, 3.55, 19.678], [3.169, 8.753, 23.476], [6.678, 7.506, 21.897], [3.171, 7.5, 21.893], [3.17, 10.224, 22.085], [4.912, 4.652, 23.914], [4.917, 6.392, 20.282], [9.978, 1.228, 18.161], [1.417, 7.458, 23.842], [4.919, 1.062, 20.257], [1.336, 5.041, 18.324], [8.365, 4.896, 18.518], [8.428, 7.462, 23.854], [6.667, 4.979, 22.1], [6.728, 0.78, 18.338], [8.416, 0.847, 22.377], [1.417, 6.086, 22.375], [9.458, 7.854, 16.183], [4.911, 2.208, 23.86], [7.072, 3.481, 17.884], [4.923, 7.459, 23.852], [8.417, 4.656, 23.911], [10.167, 4.973, 22.09], [2.926, 6.338, 18.133], [6.673, 8.756, 23.482], [10.163, 3.502, 23.482], [1.419, 9.9, 23.897], [3.312, 1.189, 18.247], [0.447, 6.707, 13.061], [9.041, 3.981, 15.444], [3.713, 3.144, 15.554], [8.08, 6.425, 15.323], [10.169, 2.626, 16.365], [6.842, 2.215, 15.4], [8.259, 7.321, 9.723], [4.979, 4.947, 17.326], [1.583, 7.07, 10.042], [6.21, 8.348, 14.803], [8.363, 3.607, 20.081], [9.228, 1.128, 15.34], [3.281, 4.149, 13.078], [2.032, 6.164, 12.212], [1.497, 1.711, 16.578]]}, "structure_after_r2SCAN": {"cell_angstrom": [10.5, 10.5, 29.0], "elements": "Si O Si O O O O O O Si O O O O Si Si O Si O Si O O O O Si O Si Si O O Si O O Si Si Si O O O Si O Si O O O Si Si Si Si O O O O O O O O O O O Si Si O O Si O O Si O O O O O O O Hf Hf O O Hf O O O Hf O O Hf O Hf O O Hf O Hf O O Hf Hf O O Hf O O Hf O O O O Hf Hf Hf O O O O O Hf O Hf O O O O O O O O Hf Hf O O O Hf Hf Hf O O O O O O Hf Hf O O Mg O O O Mg Ba Ba Ba Ba Ba O O Ba O O", "tags": "0001010000110101000111100111100111110110010100100001100100011101111000111121211111212121212121111122121121212222111221222221121112212212122212221111111111111111", "positions_angstrom": [[9.522, 5.212, 6.308], [1.116, 10.161, 7.519], [8.882, 2.516, 6.302], [1.472, 9.806, 10.939], [2.77, 6.05, 5.476], [8.116, 3.067, 12.423], [8.828, 3.955, 5.524], [6.67, 3.954, 8.874], [2.35, 8.626, 5.594], [1.227, 9.735, 5.929], [0.308, 9.674, 15.364], [7.456, 5.205, 11.588], [7.623, 1.512, 6.034], [4.404, 8.294, 9.925], [9.323, 7.994, 6.248], [3.497, 4.248, 8.993], [2.025, 3.406, 5.213], [4.542, 7.228, 8.759], [2.175, 1.933, 7.264], [2.758, 0.329, 10.862], [7.431, 1.716, 10.102], [0.659, 1.728, 9.396], [2.302, 1.82, 11.408], [5.944, 7.46, 7.94], [6.15, 8.318, 6.56], [4.177, 10.328, 11.472], [9.327, 5.542, 14.399], [10.397, 9.663, 11.454], [2.954, 0.433, 9.261], [8.635, 5.38, 7.676], [1.447, 2.0, 5.807], [6.575, 9.763, 10.083], [5.728, 3.1, 11.192], [2.326, 2.839, 15.702], [9.099, 4.149, 11.653], [1.208, 2.749, 10.546], [1.71, 0.561, 5.086], [4.384, 2.98, 9.243], [5.953, 8.313, 12.084], [3.375, 7.465, 6.044], [9.518, 6.581, 5.466], [6.685, 3.926, 12.238], [7.717, 8.217, 6.14], [4.206, 5.729, 9.366], [3.365, 7.484, 7.67], [2.111, 4.739, 6.19], [9.744, 10.368, 14.254], [8.258, 4.146, 8.651], [6.875, 0.624, 7.201], [3.033, 4.495, 7.485], [9.944, 7.774, 7.754], [5.85, 4.166, 13.578], [0.09, 3.285, 11.54], [5.924, 9.937, 6.653], [8.842, 2.826, 7.899], [9.207, 10.17, 10.43], [4.935, 7.755, 5.589], [0.576, 4.932, 6.688], [10.242, 9.147, 5.56], [10.424, 10.564, 12.783], [7.864, 0.233, 9.676], [6.016, 2.588, 9.538], [5.98, 1.523, 8.193], [10.179, 8.067, 11.537], [5.297, 9.208, 10.979], [9.144, 4.502, 9.99], [9.675, 5.256, 12.783], [1.67, 0.915, 8.416], [10.326, 1.927, 5.93], [8.086, 10.448, 8.046], [2.105, 3.989, 9.887], [8.756, 9.093, 14.118], [4.972, 10.061, 15.648], [9.929, 6.232, 17.265], [1.288, 4.414, 23.096], [1.241, -0.003, 17.246], [8.293, 5.859, 21.566], [10.107, 3.578, 17.428], [8.13, 8.543, 19.221], [9.864, 7.331, 19.001], [-0.214, 8.878, 17.74], [1.224, 0.869, 19.268], [6.536, 2.023, 21.09], [10.063, 2.294, 19.028], [1.281, 1.97, 23.034], [6.819, 6.045, 17.317], [3.037, 3.266, 22.673], [1.244, 6.383, 19.31], [6.538, 3.273, 22.677], [2.745, 3.414, 17.217], [4.791, 9.664, 23.093], [3.123, 2.294, 18.983], [10.035, 7.266, 21.075], [3.195, 7.316, 18.82], [8.322, 0.889, 19.516], [2.62, 9.032, 17.887], [8.362, 10.086, 17.927], [4.624, 10.157, 17.526], [6.541, 9.993, 21.28], [8.294, 9.671, 23.091], [6.524, 2.215, 18.89], [3.041, 4.737, 21.281], [1.303, 4.097, 15.422], [6.55, 7.149, 18.939], [10.037, 9.992, 21.269], [10.634, 6.568, 14.632], [3.036, 2.016, 21.085], [7.856, 8.723, 16.555], [4.791, 0.607, 21.571], [10.041, 8.52, 22.659], [1.289, 0.604, 21.558], [10.03, 2.02, 21.079], [5.072, 8.335, 18.264], [1.34, 3.548, 19.231], [8.357, 5.985, 19.391], [8.289, 1.978, 23.042], [4.791, 5.855, 21.57], [4.843, 3.304, 18.845], [3.042, 8.518, 22.663], [6.551, 7.271, 21.084], [3.044, 7.264, 21.08], [3.043, 9.989, 21.272], [4.785, 4.416, 23.101], [4.809, 6.159, 19.469], [9.851, 0.949, 17.462], [1.29, 7.223, 23.028], [4.757, 0.808, 19.434], [1.258, 4.856, 17.594], [8.28, 4.619, 17.469], [8.3, 7.227, 23.041], [6.54, 4.744, 21.287], [6.579, 0.578, 17.584], [8.289, 0.611, 21.564], [1.29, 5.85, 21.562], [9.538, 7.995, 15.746], [4.784, 1.973, 23.047], [6.904, 3.214, 17.004], [4.796, 7.224, 23.039], [8.29, 4.421, 23.098], [10.04, 4.738, 21.277], [2.85, 6.142, 17.299], [6.546, 8.521, 22.669], [10.036, 3.267, 22.669], [1.292, 9.664, 23.084], [3.102, 0.973, 17.424], [0.617, 6.779, 12.745], [8.957, 4.252, 15.279], [3.638, 2.801, 14.811], [8.197, 6.608, 14.815], [10.09, 2.641, 15.61], [6.416, 1.679, 14.838], [7.995, 7.291, 10.153], [4.865, 4.699, 16.411], [1.276, 7.023, 9.498], [6.17, 8.073, 14.574], [8.246, 3.39, 19.133], [9.054, 1.206, 14.765], [3.352, 4.269, 12.577], [2.074, 6.23, 11.743], [1.313, 1.567, 15.791]]}, "run_times": ["melt and quench of 2 cells with the learned potential PET-MAD, 64 runs (160 atoms): 1,938 to 5,224 s each on 4 vCPUs (AMD EPYC, Intel Xeon).", "r²SCAN relaxation, 127 runs (160 atoms): 118 to 1,087 s each on 16 vCPUs (AMD EPYC, Intel Xeon).", "HSE06 single point, 4 runs (160 atoms): 480 to 941 s each on 16 vCPUs (AMD EPYC, Intel Xeon)."]}